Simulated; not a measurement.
{"film": "amorphous In–Ga oxide (In:Ga = 3:1)", "defect": "one N in place of an O", "series": "N atoms in place of O in amorphous In–Ga oxide (In:Ga = 3:1), from site to site", "method": "Plane-wave PAW DFT in our DFT code, at the one k-point (¼, ¼, ¼) and at the film's own fixed lattice. r²SCAN found the structures, with the middle of a smooth cutoff at 330 eV in the searches and then at 540 eV. HSE06, DD-PBE0 and HISS are single points at those structures, at 510 eV. DD-PBE0 has 1/ε∞ = 0.255 of exact exchange, by the film's calculated ε∞, and HISS is a double range-separated hybrid. An even number of electrons was relaxed without spin, and then tested for a lower magnetic state in r²SCAN, but not in the hybrids. \"HSE06, relaxed\" is no single point, but has each structure converged again in HSE06. At each charge DFT relaxed starting structures about the site. Where a first round of those gave a form of the wanted sort, with an even number of electrons, a learned potential proposed more. The lowest form of that sort was taken, which needn't be the lowest in the cell. Where hops were searched, it then settled, step by step, into any lower minimum that it reaches with its charge kept, either over less than 0.2 eV or, if that minimum is no hop away, by a way no higher than its lowest hop. The film wasn't annealed about it. At −1 it's the ion N³⁻ at the chosen O's site, or within 2.5 Å of it. At 0 that N has one hole, and at +1 it's bonded to a neighbouring O, wherever the two then lie. A lone N with two holes, or one that is bonded to several O, wasn't searched. A single hole counts as trapped if two atoms have at least 0.45 of its spin in r²SCAN, by Hirshfeld's moments. r²SCAN tends to spread a hole, and to distort the film too little about it. It may find none where a hybrid would, and the hybrids' single points may bind one too weakly. That, or a missed form, would make the correlation energy U too low. A formation energy has the Fermi level at the same method's conduction edge, counts N from ½N₂ and O from ½O₂ at rest, and has Kumagai and Oba's correction for a charge's images. A level (q/q′) is the Fermi level at which those charges' lowest forms tie. Unless they say otherwise, levels are counted from the same method's conduction edge in the perfect cell, with its atoms at rest, so a positive one is in the band. The valence edge is that cell's highest filled level, and a level under it means that the holes would rather be in the band. Two charges' forms may lie at different places, and what is calculated from both then includes the energy of that move. The edges are from a 2×2×2 mesh through Γ. Electrons that spread over more than a quarter of the atoms are the band's, and give no value. Atoms' charges and spins, lengths and harmonic wavenumbers are r²SCAN's, the last with all but the defect's own atoms held. A free energy adds the ideal gases, those atoms' modes and an O₂'s spin states, less the chosen O's three modes for each O of the film that those atoms include or replace, and no other change in the film's vibrations or edges. To see whether the glass itself had relaxed, each of r²SCAN's forms was undone and relaxed, which can miss a gain. A form one hop away wasn't, and may include one. It's the end of a hop that was recorded, and others may end lower. In, Ga and Zn count as bonded to O, F or N within 2.65, 2.35 and 2.5 Å, and to Cl within 0.35 more. Two anions are bonded within 2.1 Å, or 2.3 with Cl. A metal's count of O leaves out an added O₂. Its bond to O is broken or made if it passes that length by 0.15 Å on both sides. Coordinates are in Å from the middle of the defect's anions, or from the O that has most of a lone hole, as are a form's distances to the chosen site and to other forms. The film's change leaves out any atom that is added or taken out, with its bonds.", "film's_making": "The film is modelled by 8 cubic, periodic and stoichiometric cells of 180 atoms, with no surface and no hydrogen of their own. A learned potential cooled each from a melt, at 10 K/ps from 1,900 to 700 K, at no pressure. r²SCAN relaxed the cells to zero pressure, though a cube keeps a shear stress of about 1 GPa, and aged them: it put a vacancy (neutral, and +2) or a proton at each O, or a hydride beside each metal atom, relaxed, undid that and relaxed again, and kept any form that was over 0.04 eV lower with no O–O or metal–metal bond. A wider search can still find lower ones. A sputtered or ALD film isn't made so, and its structure may differ.", "known_errors": "At 30 sites of ten such defects in three compositions, r²SCAN's search was repeated with up to twice the starts and other random shakes. Of their 55 forms, 51 kept their energy within 0.05 eV. The other four differed by 0.3 to 0.5 eV (20 to 35% of r²SCAN's mean gap), two each way, so a search can miss a lower form. In cells four times as large, relaxed again in r²SCAN at the lower cutoff and with no new search, 55 formation energies moved by 0.13 eV, and 39 levels by 0.12 (root mean squares; both about 9% of that gap). Those of charged added O, of two holes and of two trapped electrons moved by up to 0.5. At the same structures, 16 r²SCAN levels differed in VASP by 0.04 eV, and 47 formation energies by 0.08 (root mean squares; 3 and 6% of that gap). From each method's conduction edge, 27 two-electron levels of added O, and of N, F or Cl in an O's place, lay on average 0.60 eV higher in r²SCAN than in the RPA with G₀W₀'s edge, and 0.42 higher in HSE06 (20 and 14% of G₀W₀'s gap). DD-PBE0's and HISS's differed from the RPA's by 2 and 4% of it (root mean squares).", "lab_check": "No energy or level of this defect in an amorphous film was compared with a measurement, so those and their trends with composition are unchecked. In crystals, the enthalpies of making Zn₃N₂, GaN and InN from their metals' oxides and N₂, with O₂ given off, were compared with measured ones, at 298 K and with r²SCAN's harmonic modes. HSE06's were 8% too low (0.39 eV for each N; a root mean square), which misses our bar of 0.2 eV, DD-PBE0's 8%, r²SCAN's 6% and HISS's 3%. HSE06's changes between metals were off by 22% of the measured changes, within our bar of 50%. In crystalline ZnO, the (0/−1) level's depth under the conduction edge was compared with a measured optical threshold. HSE06's was 45% too shallow (0.95 eV), which misses our bar of 0.3 eV, r²SCAN's 72%, DD-PBE0's 30% and HISS's 27%, though a threshold can overstate a level's depth. There HSE06 puts most of the neutral form's hole on N, as is observed. The level's change between oxides is unchecked. HSE06's gap of amorphous InGaZnO₄ is 21% under measured ones, and DD-PBE0's and HISS's are 8 to 9% over.", "cell": {"atoms": "In54 Ga18 O108", "side_Å": 13.21, "film's_density_g/cm³": 6.51}, "site": "cell 5, site 78 (In3Ga), an O that was chosen at random, apart from its cell's others", "that_O_in_the_perfect_film": {"its_metals_(and_how_many_O_each_has)": "Ga at 2.01 Å (6 O), In at 2.07 Å (6 O), In at 2.08 Å (5 O), In at 2.28 Å (5 O)", "Bader_charge_e": -1.28, "electron's_potential_energy_over_the_mean_at_O_eV": -0.27, "atoms_within_3.5_Å_of_it_xyz": "O 0.00 0.00 0.00; Ga 1.17 0.99 1.31; In 1.17 -0.69 -1.56; In -1.44 -1.49 0.11; In -1.60 1.62 -0.08; O 0.22 2.47 0.47; O 2.69 0.42 -0.09; O 0.24 -2.67 -0.65; O 0.04 0.41 2.76; O -2.64 0.08 0.94; O -1.54 1.49 -2.17; O 2.25 -0.51 2.34; O -2.50 -1.64 -1.64; O 1.93 1.05 -2.67; O -0.10 -1.50 -3.15"}, "cell's_gap_eV": {"r²SCAN": 1.24, "HSE06": 2.21, "DD-PBE0": 2.95, "HISS": 3.14, "HSE06, relaxed": 2.24}, "calculated_static_permittivity_in_the_correction": 15.0, "charges": [{"charge": "+1", "starting_structures": "33", "it_is": "N bonded to an O", "bonds": ["O–N at 1.501 Å"], "its_anions": [{"atom": "O", "its_metals_(and_how_many_O_each_has)": "In at 2.27 Å (6 O), In at 2.35 Å (6 O)", "Bader_charge_e": -0.84}, {"atom": "N", "its_metals_(and_how_many_O_each_has)": "Ga at 1.90 Å (3 O), In at 2.17 Å (5 O), In at 2.27 Å (4 O)", "Bader_charge_e": -0.9}], "from_the_chosen_site_Å": 1.27, "film's_change": {"furthest_move": "In by 1.07 Å", "move_over_0.5_Å": "1 In and 4 O", "bonds_broken": "3 In–O and 1 Ga–O", "bonds_made": "6 In–O"}, "atoms_within_3.5_Å_xyz": "O -0.23 0.71 -0.04; N 0.23 -0.71 0.04; Ga 1.32 -0.46 1.58; In -2.50 0.54 -0.15; In 1.43 -1.82 -1.38; In -1.20 -2.46 0.27; In 1.34 2.45 0.07; O -2.05 -0.11 -2.05; O 2.18 1.18 1.75; O -2.60 -1.19 1.08; O 0.18 -0.96 3.00; O 3.09 -0.94 -0.10; O 2.20 -0.18 -2.63; O 1.10 2.50 -2.18", "its_own_atoms'_wavenumbers_cm⁻¹": [801, 621, 519, 387, 289, 198], "highest_filled_Kohn–Sham_level,_where_it's_over_the_valence_edge_and_lies_at_the_defect,_from_the_conduction_edge_eV": {"r²SCAN": -0.77, "HSE06": -1.67, "DD-PBE0": -2.4, "HISS": -2.55, "HSE06, relaxed": -1.61}, "formation_energy_eV": {"r²SCAN": 5.02, "HSE06": 5.17, "DD-PBE0": 5.51, "HISS": 5.91, "HSE06, relaxed": 5.14}, "of_which_the_images'_correction_in_r²SCAN_eV": 0.07, "to_add_for_a_free_energy_eV": {"against": "1 bar of N₂ and 0.2 bar of O₂", "100 °C": -0.09}}, {"charge": "0", "starting_structures": "8, of which 1 shared their charge with a band, or had no bond to hold it", "its_anions": [{"atom": "N", "its_metals_(and_how_many_O_each_has)": "Ga at 1.91 Å (4 O), In at 2.07 Å (5 O), In at 2.08 Å (4 O)", "Bader_charge_e": -1.12, "spin": 0.74}], "atoms_with_at_least_0.1_of_the_hole's_spin": [{"atom": "N", "its_metals_(and_how_many_O_each_has)": "Ga at 1.91 Å (4 O), In at 2.07 Å (5 O), In at 2.08 Å (4 O)", "Bader_charge_e": -1.12, "spin": 0.74, "is_the_defect's_own_atom": true}], "from_the_chosen_site_Å": 0.22, "film's_change": {"furthest_move": "O by 0.60 Å", "move_over_0.5_Å": "1 O and 1 In", "bonds_broken": "1 Ga–O", "bonds_made": "1 In–O"}, "atoms_within_3.5_Å_xyz": "N 0.00 0.00 0.00; Ga 0.74 1.12 1.36; In 1.05 -0.59 -1.68; In -1.64 -1.28 0.03; O -0.29 2.51 0.37; O 0.01 -2.63 -0.71; O 2.74 0.37 -0.36; O -0.21 0.48 2.84; O -2.85 0.29 0.89; In -2.28 1.96 -0.29; O 2.00 -0.40 2.23; O -1.70 1.51 -2.26", "formation_energy_eV": {"r²SCAN": 4.83, "HSE06": 4.88, "DD-PBE0": 4.89, "HISS": 4.95, "HSE06, relaxed": 4.88}}, {"charge": "−1", "starting_structures": "21", "it_is": "a nitride ion", "its_anions": [{"atom": "N", "its_metals_(and_how_many_O_each_has)": "Ga at 1.89 Å (4 O), In at 2.11 Å (5 O), In at 2.12 Å (4 O), In at 2.18 Å (4 O)", "Bader_charge_e": -1.54}], "from_the_chosen_site_Å": 0.29, "film's_change": {"furthest_move": "O by 0.91 Å", "move_over_0.5_Å": "2 O", "bonds_broken": "1 Ga–O", "bonds_made": "1 Ga–O"}, "atoms_within_3.5_Å_xyz": "N 0.00 0.00 0.00; Ga 1.16 0.48 1.41; In 1.15 -0.91 -1.51; In -1.40 -1.59 0.20; In -1.60 1.47 -0.03; O 2.83 0.02 -0.17; O 0.06 -0.01 2.90; O -2.71 -0.08 1.08; O -1.59 1.30 -2.16; O 0.23 -2.91 -0.60; O -0.25 2.94 0.67; O 2.27 -0.87 2.32; O 1.94 0.78 -2.68; O -2.54 -1.80 -1.53", "its_own_atoms'_wavenumbers_cm⁻¹": [662, 627, 459], "highest_filled_Kohn–Sham_level,_where_it's_over_the_valence_edge_and_lies_at_the_defect,_from_the_conduction_edge_eV": {"HISS": -2.67}, "formation_energy_eV": {"r²SCAN": 4.17, "HSE06": 3.96, "DD-PBE0": 3.65, "HISS": 3.74, "HSE06, relaxed": 3.94}, "of_which_the_images'_correction_in_r²SCAN_eV": 0.08, "to_add_for_a_free_energy_eV": {"against": "1 bar of N₂ and 0.2 bar of O₂", "100 °C": -0.05}}], "between_the_charges'_forms_in_r²SCAN_Å": {"+1 and 0": 1.4, "+1 and −1": 1.0, "0 and −1": 0.4}, "levels_from_the_conduction_edge_eV": {"(+1/−1)": {"r²SCAN": -0.43, "HSE06": -0.6, "DD-PBE0": -0.93, "HISS": -1.09, "HSE06, relaxed": -0.6}, "(+1/0)": {"r²SCAN": -0.2, "HSE06": -0.29, "DD-PBE0": -0.63, "HISS": -0.96, "HSE06, relaxed": -0.27}, "(0/−1)": {"r²SCAN": -0.66, "HSE06": -0.92, "DD-PBE0": -1.23, "HISS": -1.22, "HSE06, relaxed": -0.94}}, "those_levels_over_the_valence_edge_eV": {"(+1/−1)": {"r²SCAN": 0.81, "HSE06": 1.61, "DD-PBE0": 2.02, "HISS": 2.06, "HSE06, relaxed": 1.64}, "(+1/0)": {"r²SCAN": 1.05, "HSE06": 1.92, "DD-PBE0": 2.32, "HISS": 2.19, "HSE06, relaxed": 1.97}, "(0/−1)": {"r²SCAN": 0.58, "HSE06": 1.29, "DD-PBE0": 1.71, "HISS": 1.93, "HSE06, relaxed": 1.3}}, "correlation_energy_U,_the_second_electron's_level_less_the_first's_eV": {"r²SCAN": -0.46, "HSE06": -0.63, "DD-PBE0": -0.6, "HISS": -0.26, "HSE06, relaxed": -0.67}, "stablest_of_these_charges_at_the_conduction_edge,_before_any_hop": {"r²SCAN": "−1", "HSE06": "−1", "DD-PBE0": "−1", "HISS": "−1", "HSE06, relaxed": "−1"}, "those_methods_agree_on_it": true, "formation_energy_of_this_site's_bare_vacancy,_before_any_settling_elsewhere,_by_charge_eV": {"+2": {"r²SCAN": 2.31, "HSE06": 2.41, "DD-PBE0": 3.08, "HISS": 3.53, "HSE06, relaxed": 2.48}, "0": {"r²SCAN": 3.12, "HSE06": 3.01, "DD-PBE0": 3.06, "HISS": 3.61, "HSE06, relaxed": 2.99}}, "energy_of_filling_it_from_½N₂,_with_electrons_at_the_conduction_edge_eV": {"from charge 0 to −1": {"r²SCAN": 1.04, "HSE06": 0.95, "DD-PBE0": 0.6, "HISS": 0.13, "HSE06, relaxed": 0.95}, "from charge +2 to −1": {"r²SCAN": 1.86, "HSE06": 1.55, "DD-PBE0": 0.57, "HISS": 0.21, "HSE06, relaxed": 1.46}}, "note_on_the_runs": "A run of rough relaxations has up to four, with the time of all and the steps of the longest.", "run_times": ["rough r²SCAN relaxations of a search, in our DFT code, 32 runs (180 atoms): 157 to 3,722 s each on 4 vCPUs (AMD EPYC, Intel Xeon).", "relaxations with a learned potential, and not DFT, 2 runs (180 atoms): 7 to 8 s each on one shared H100.", "r²SCAN relaxation and single point, in our DFT code, 3 runs (180 atoms): 250 to 391 s each on 8 vCPUs (AMD EPYC).", "single points in HSE06, DD-PBE0, HISS, with the search for lower states, in our DFT code, 3 runs (180 atoms): 44 to 115 s each on one H100.", "HSE06 relaxation and single point, in our DFT code, 3 runs (180 atoms): 32 to 48 s each on one H100.", "r²SCAN force constants by finite differences, in our DFT code, 3 runs (180 atoms): 219 to 421 s each on 8 vCPUs (AMD EPYC).", "the molecule N₂ in each method, with its modes, in our DFT code (2 atoms): 208 s on 8 vCPUs (AMD EPYC 9755).", "the molecule O₂ in each method, in our DFT code (2 atoms): 43 s on one H200.", "rough r²SCAN relaxations of a search, in our DFT code (180 atoms): 80 s on 8 vCPUs (AMD EPYC).", "r²SCAN relaxation and single point, in our DFT code (180 atoms): 12 s on one H200.", "single points in HSE06, DD-PBE0, HISS, with the search for lower states, in our DFT code (180 atoms): 44 s on one H200.", "HSE06 relaxation and single point, in our DFT code (180 atoms): 26 s on one H200.", "single points in r²SCAN, HSE06, DD-PBE0, HISS, with the search for lower states, in our DFT code (180 atoms): 145 s on one H200.", "single points in HSE06, with the search for lower states, in our DFT code (180 atoms): 40 s on one H200."]}